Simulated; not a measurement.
{"material": "amorphous Si₀.₈Ta₀.₂O₂.₁ on GaSb", "family": "amorphous insulators on silicon, germanium and other cubic channels", "design": {"channel": "GaSb", "host": "Si", "guest": "Ta", "share": 0.2, "nitrogen": 0}, "what": "band alignment of amorphous Si₀.₈Ta₀.₂O₂.₁ and GaSb(001), as the mean of 10 stacks", "method": "A stack is periodic, with two abrupt interfaces on GaSb(001), and has no native oxide, interlayer, hydrogen or fixed charge. Both of the channel's faces end in Ga. The insulator has just enough extra anions to take the electrons of the faces' cut bonds. The insulator was melted and quenched between the faces by the learned potential PET-MAD, with every mass set to 25 u, under restraints that keep the channel whole, its back bonds free of anions, the anions apart and the film unpolarised. Then r²SCAN relaxed it for up to about eight steps at one k-point, with the channel's inner planes held, and lined up the two sides by the potentials at their atoms. The insulator's edges are medians over 6 cells of the glass alone, which PET-MAD quenched and r²SCAN relaxed. They are from PBE0 with 1/ε∞ of exact exchange, in one snapshot of PET-MAD's zero-point and 300 K vibrations. The channel's edges are HSE06's at r²SCAN's lattice, with the valence edge raised as spin–orbit coupling raises r²SCAN's. The code is our DFT code, but for the channel's lattice and spin–orbit shift and the glass's ε∞, which are VASP's. The optical permittivity is from r²SCAN in VASP.", "check_against_measurements": {"summary": "This method failed its check, against internal photoemission from one group on 12 channels and photoemission from seven groups on silicon. Between channels, a change in the insulator's conduction edge over the channel's valence edge was 0.68 eV off (root mean square), where 0.5 was allowed and predicting no change gives 0.70. A change of insulator was 0.69 eV off for electrons, against 0.64, and 0.87 for holes, against 0.92. Without silica, both were about twice as far off as predicting no change. Against internal photoemission, the conduction edges of insulators other than silica lay 0.5 eV too low on silicon, on average, and 0.5 eV too high on germanium. Barriers for holes were 0.7 eV too high on average, and Al₂O₃'s and HfO₂'s on silicon 0.9 to 2.3 eV too high. Nine of the alloy channels weren't compared, SiGe among them. The channel's gap, which the barrier for electrons subtracts, is unchecked, as are the density, the permittivity and the bonds.", "properties": {}}, "caveats": ["The potential feels no long-range field, and it sets where the ions near the interface end up, and so the interface's dipole. Melting eight pairs again in r²SCAN moved their mean barriers by up to 0.7 eV, and the standard errors leave that out.", "A stack has a gap if r²SCAN gives it over 0.3 eV at its one k-point. The others are averaged in, and the mean is unsound if they are the majority.", "By our own rule, a cell is partly crystallised if its cations' strongest Bragg peak is over half a perfect crystal's. Glassy ones have 0.15 to 0.4 of it, and some lie between.", "The hybrid's gaps of these glasses can miss those of real films by about 2 eV either way. Silica's is 9.9 eV against a measured 8.9 (Afanas'ev and Stesmans, 2000)."], "percent_of_stacks_with_a_gap": 90.0, "channel_gap_ev": 0.516, "values": {"electron_barrier_ev": 2.719, "hole_barrier_ev": 5.01, "insulator_gap_ev": 8.245, "density_g_cm3": 3.264, "optical_permittivity": 2.46}, "standard_errors_of_sampling": {"electron_barrier_ev": 0.133, "hole_barrier_ev": 0.15, "insulator_gap_ev": 0.117, "density_g_cm3": 0.043, "optical_permittivity": 0.027}, "standard_deviation_between_stacks_ev": 0.387, "with_the_glass_edges_from": {"r2scan": {"electron_barrier_ev": 1.513, "hole_barrier_ev": 2.896}, "hse06": {"electron_barrier_ev": 1.89, "hole_barrier_ev": 3.726}, "dielectric_dependent_pbe0_at_rest": {"electron_barrier_ev": 2.819, "hole_barrier_ev": 5.214}}, "partly_crystallised_but_counted_with_the_rest": {"stacks": "0 of 10", "cells_of_the_glass": "0 of 6"}, "definitions": "The barrier for holes is the channel's valence edge less the insulator's, and that for electrons is the insulator's conduction edge less the channel's. By our own rule, the glass's valence edge passes over one filled level for every 20 anions, which in oxides usually puts it 0.2 to 0.7 eV under the highest, and with nitrogen can put it further. Its conduction edge passes over up to as many empty levels that are spread over fewer than ten atoms.", "run_times": ["r²SCAN and HSE06 on the channel's crystal in our DFT code (8 atoms): 64 s on 16 vCPUs (AMD EPYC).", "melt, quench and vibrations of the glass with PET-MAD, 6 runs (124 atoms): 1,035 to 2,204 s each on 4 vCPUs (AMD EPYC, Intel Xeon).", "r²SCAN relaxation of the glass in our DFT code, 6 runs (124 atoms): 179 to 843 s each on 16 vCPUs (AMD EPYC).", "levels of the glass in our DFT code, once with HSE06 and twice with dielectric-dependent PBE0, 6 runs (124 atoms): 319 to 1,192 s each on 16 vCPUs (AMD EPYC, Intel Xeon).", "melt and quench of the insulator on the channel with PET-MAD, 10 runs (255 atoms): 961 to 4,937 s each on 16 vCPUs (AMD EPYC, Intel Xeon).", "r²SCAN relaxation of the stack in our DFT code, 10 runs (255 atoms): 377 to 817 s each on 16 vCPUs (AMD EPYC, Intel Xeon)."]}